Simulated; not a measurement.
{"formula": "Sr3Pd2Sn9", "space_group": "Immm", "property": "relaxed structure and formation energy", "method": {"name": "r²SCAN", "program": "dft", "known_error": "On alloys and other crystals with few anions or none in our tests, it missed measured formation enthalpies by 0.05 eV per atom and volumes by 1.5% on average. Its competing phases and elements may have used any of our builds. Put on one zero, their energies agreed within 0.13 meV per atom in nine of ten, but about one magnetic run in fifty ended in another state."}, "notes": ["DFT took every step of the relaxation. No distortion of lower symmetry was looked for, except any that an order of spins or orbitals brings, so the crystal may be unstable against one.", "The values with spin–orbit coupling rest on a further run, with no atom moved. All the others leave it out.", "The hull is built from a list of measured and predicted phases of these elements, in the same method. Most of those were relaxed by a learned potential and then loosely by DFT, which in a few left the potential's cell as it was.", "In our tests the cohesive energies of 22 transition metals missed by 0.4 eV per atom on average, and a compound carries its elements' errors in proportion.", "The states at the Fermi level are averaged over about 0.1 eV.", "A label such as Sr1 counts that element's sites, in the structure's order.", "The formation energy is relative to fcc Sr (ferromagnetic in r²SCAN, unlike the real metal; the moments lower that metal by about 8 meV per Sr atom), fcc Pd (ferromagnetic in r²SCAN, unlike the real metal; the moments lower that metal by about 10 meV per Pd atom) and grey Sn.", "Our list of phases has no other structure of this formula, so none was compared.", "r²SCAN puts grey tin, the reference for Sn, about 0.1 eV per atom too far below white tin, the metal (against the real difference in Mehl et al., arXiv:2010.07168). So a metal's formation energy can be about 0.1 eV too high for each Sn atom, as our fit to measured intermetallics also finds, with a wide scatter. That changes its energy above the hull only where elemental Sn is a competing phase."], "structure": {"cell": {"a": 4.575, "b": 12.496, "c": 13.289}, "sites": [["Sr", "2a", 0, 0, 0], ["Sr", "4i", 0, 0, 0.3099], ["Pd", "4h", 0, 0.2004, 0.5], ["Sn", "2d", 0.5, 0, 0.5], ["Sn", "8l", 0, 0.2926, 0.1289], ["Sn", "8l", 0, 0.3636, 0.3543]], "relaxed_in": "r²SCAN", "before_relaxation": {"source": "a calculated one from the Alexandria database", "space_group": "Immm", "cell": {"a": 4.625, "b": 12.468, "c": 13.378}, "sites": [["Sr", "2a", 0, 0, 0], ["Sr", "4i", 0, 0, 0.3125], ["Pd", "4h", 0, 0.2058, 0.5], ["Sn", "2d", 0.5, 0, 0.5], ["Sn", "8l", 0, 0.2906, 0.1281], ["Sn", "8l", 0, 0.3687, 0.3511]]}}, "values": {"formation_energy_eV_per_atom": -0.427, "energy_above_hull_meV_per_atom": 124, "cohesive_energy_eV_per_atom": 3.49, "band_gap_eV": 0.0, "states_at_fermi_level_per_eV_per_atom": 0.42, "unenhanced_sommerfeld_coefficient_mJ_per_K2_per_mol_of_atoms": 1.0, "density_g_per_cm3": 6.75, "volume_Å3_per_atom": 27.13, "magnetic_order": "none", "formation_energy_with_spin_orbit_eV_per_atom": -0.425, "band_gap_with_spin_orbit_eV": 0.0, "states_at_fermi_level_with_spin_orbit_per_eV_per_atom": 0.42, "dimensions_of_bonding": 3, "is_polar": false, "nearest_neighbours_Å": {"Pd–Sn": 2.81, "Sn–Sn": 3.02, "Sr–Sn": 3.41}, "neighbours": {"Sr1": "12 Sn (8 at 3.45 and 4 at 4.04 Å) and 2 Sr at 4.12 Å", "Sr2": "10 Sn (2 at 3.41, 4 at 3.55 and 4 at 3.59 Å), 2 Pd at 3.56 Å and 1 Sr at 4.12 Å", "Pd": "8 Sn (2 at 2.81, 4 at 2.86 and 2 at 3.39 Å) and 2 Sr at 3.56 Å", "Sn1": "4 Sn at 3.11 Å, 4 Pd at 3.39 Å and 4 Sr at 3.41 Å", "Sn2": "2 Pd at 2.86 Å, 5 Sn at 3.02 to 3.43 Å and 3 Sr (2 at 3.55 and 1 at 4.04 Å) [1 more Sr at 4.38 Å]", "Sn3": "1 Pd at 2.81 Å, 4 Sn (2 at 3.02, 1 at 3.12 and 1 at 3.41 Å) and 4 Sr (2 at 3.45 and 2 at 3.59 Å)"}, "lowest_mixture_of_other_formulas": [{"formula": "SrPdSn3", "space_group": "I4mm", "share_of_atoms": 0.714, "formation_energy_eV_per_atom": -0.591, "structure_is_from": "the Materials Project"}, {"formula": "SrSn2", "space_group": "P6_3mc", "share_of_atoms": 0.214, "formation_energy_eV_per_atom": -0.604, "structure_is_by_analogy": true}, {"formula": "Sn", "share_of_atoms": 0.071}], "energy_above_that_mixture_meV_per_atom": 124}, "notes_on_the_results": {"notes": ["No moments survive from a start with parallel spins."]}, "run_times": {"relaxation_and_ground_state": ["The learned potential PET-MAD, first guess at the structure, which DFT may not use (14 atoms): 13 s on 4 vCPUs (AMD EPYC).", "r²SCAN single point, 6 runs (14 atoms): from 17 s (81 k-points, light settings) to 36 s (24 k-points, spin-polarised) on 4 vCPUs (Intel Xeon), summing to 2.6 min.", "r²SCAN single point, 2 runs (14 atoms, 288 k-points): 17 to 22 s each on 16 vCPUs (Intel Xeon).", "r²SCAN relaxation, 3 runs (14 atoms): from 9 s (40 k-points, 4 steps) to 32 s (96 k-points, 5 steps) on 16 vCPUs, summing to 52 s.", "r²SCAN single point with band energies (14 atoms, 135 k-points, bands at 118 k-points): 37 s on 16 vCPUs (Intel Xeon).", "r²SCAN single point with density of states (14 atoms, 81 k-points, 648-point k-mesh for the density of states): 31 s on 16 vCPUs (Intel Xeon).", "r²SCAN+SOC single point with density of states (14 atoms, 81 k-points, 648-point k-mesh for the density of states): 1.8 min on 16 vCPUs (Intel Xeon).", "Together these used 83 vCPU-minutes."]}}